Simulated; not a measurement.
{"formula": "Cu3PdBr8", "space_group": "C2/m", "property": "altermagnetism and spin splitting", "method": {"name": "r²SCAN+U+rVV10 (U = 3 eV on Cu)", "program": "dft", "known_error": "Its classing of a given order agreed with a second analysis for all 137 antiferromagnets in our tests, so it is as sure as the calculated order and structure."}, "notes": ["These values belong to the calculated collinear order, which may well not be the real one, and another order would have others.", "The remaining notes are on the crystal's structure and ground state.", "A non-collinear magnetic order, of which none was calculated, may be lower.", "In our tests on five chlorides and bromides, the gap in r²SCAN with a U was up to 1.5 eV too narrow.", "r²SCAN+U+rVV10 can choose the wrong magnetic order, or give one to a crystal that really has none.", "Where Cu is beyond divalent, the gap and the moments can be false: r²SCAN with a U gave both to LaCuO₃, whose films are paramagnetic metals (Wang et al., arXiv:2504.07369, 2025)."], "caution": "The crystal's structure or ground state is in some doubt; see the notes after the results.", "values": {"is_altermagnet": false, "largest_spin_moment_within_a_sphere_μB": 0.48}, "structure": {"cell": {"a": 14.494, "b": 6.996, "c": 7.091, "beta": 121.09}, "sites": [["Cu", "2a", 0, 0, 0], ["Cu", "4e", 0.25, 0.25, 0], ["Pd", "2b", 0, 0.5, 0], ["Br", "4i", 0.2318, 0, 0.7476], ["Br", "4i", 0.2536, 0, 0.2412], ["Br", "8j", -0.0039, 0.2484, 0.758]], "relaxed_in": "r²SCAN+U+rVV10 (U = 3 eV on Cu)", "starting_structure": "a calculated one from the Alexandria database"}, "ground_state": {"method": "r²SCAN+U+rVV10", "program": "dft", "energy_above_hull_meV_per_atom": 9, "magnetic_order": "antiferromagnetic"}, "notes_on_the_results": {"notes": ["In the calculated order, spins are opposed in half of the Cu2–Cu2 pairs at 3.50 Å and in 3/4 of the Cu1–Cu2 pairs at 4.02 Å. An element's sites are numbered as they come in the structure. The real crystal's pattern can be another.", "It isn't an altermagnet, since a translation takes one spin's atoms to the other's, which makes the two spins' bands the same at every k-point. None of the orders that were searched is one.", "The remaining notes are on the crystal's structure and ground state.", "In its magnetic order, a distortion shifts atoms by up to 0.02 Å, which is averaged out in the structure that is given."]}}